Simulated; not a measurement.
{"formula": "Sr6PbO8", "space_group": "Fm-3m", "property": "Bader charges", "method": {"name": "r²SCAN, with Bader's analysis of the density", "program": "our DFT code", "known_error": "In our tests on over 100 crystals, our DFT code's and VASP's mean charges of an element differed by 0.01 e in the median, and by about 0.3 e at most, in perchlorates, where our DFT code's match a calculation with all the electrons."}, "notes": ["Sites are numbered by element in the order of the structure's list, and are given only where an element's atoms differ by 0.05 e or more.", "A Bader charge is not an oxidation state: in a salt it's usually smaller, and in an alloy it also counts how the atoms share the space.", "Our own script averages the atoms' charges, and gives any maximum of the density on a bond between two like atoms of a non-metal or metalloid to those atoms.", "The values leave out spin–orbit coupling.", "The remaining notes are on the crystal's structure and ground state.", "The gap in r²SCAN is typically 20 to 30% too narrow, by our tests."], "values": {"mean_charges_e": {"Sr": 1.57, "Pb": 1.95, "O": -1.42}, "charges_of_unlike_sites_e": {"O1": -1.52, "O2": -1.38}, "mean_basin_volumes_Å3": {"Sr": 17.4, "Pb": 14.5, "O": 17.9}}, "structure": {"cell": {"a": 10.207}, "sites": [["Sr", "24d", 0, 0.25, 0.25], ["Pb", "4a", 0, 0, 0], ["O", "8c", 0.25, 0.25, 0.25], ["O", "24e", 0.219, 0, 0]], "relaxed_in": "r²SCAN", "starting_structure": "a calculated one from the Alexandria database"}, "ground_state": {"method": "r²SCAN", "program": "our DFT code", "energy_above_hull_meV_per_atom": 18, "magnetic_order": "none"}, "run_times": {"this_property": ["Our DFT code, r²SCAN single point with Bader charges (15 atoms, 5×5×5 k-mesh): 14 s on 4 vCPUs (Intel Xeon)."]}}